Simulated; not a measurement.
{"formula": "SrPd4Ga6", "space_group": "P-6m2", "property": "optical response and colour of a metal", "method": {"name": "r²SCAN", "program": "dft", "known_error": "In our tests on 21 metals, its reflectance near 633 nm missed the measured one by 4 percentage points in the median, but by 19 to 28 in copper, TiN and AuAl₂, and in an earlier test by 38 in VN."}, "notes": ["The spectrum is that of independent particles, without local fields or spin–orbit coupling. The free electrons' damping isn't calculated, but taken as 0.1 eV. The transitions between bands are smeared by 0.1 eV, and their lifetimes, which would smooth peaks and dips, are left out.", "A reflectance is a flat surface's at normal incidence, and the colour is that of its mirror reflection in daylight. They and ε are means over polarisations. The film is free-standing and has that mean ε, and the sunlight is AM1.5G. The sphere is far smaller than the wavelength, and a value for a range is a mean over photon energy.", "The lowest plasmon is taken as the first energy at which ε₁ rises through zero with an ε₂ under 2, or under 5 if that zero is sharp. The strongest peak of energy loss can lie far higher. Over 8 eV ε₁ often grazes zero, so the plasmon can be many eV wide, and another zero could have counted. Its energy hasn't been tested against measurement."], "values": {"unscreened_plasma_energy_of_free_electrons_eV": 5.33, "least_unscreened_plasma_energy_over_polarisations_eV": 4.24, "polarisation_of_plasmon_and_onset": "along c", "lowest_plasmon_eV": 13.14, "interband_onset_eV": null, "reflectance_percent": {"450 nm": 57, "550 nm": 69, "633 nm": 73, "650 nm": 73}, "permittivity_at_633_nm": {"ε1": -15, "ε2": 16}, "interband_ε2": {"0.5 eV": 92, "0.75 eV": 92, "1 eV": 46, "1.25 eV": 29, "1.5 eV": 26, "2 eV": 15, "3 eV": 8.2, "5 eV": 6.5}, "plasmonic_quality_−ε1/ε2_at_633_nm": 0.96, "colour_CIELAB": {"L*": 87, "a*": -2, "b*": 10, "C*": 11}, "sunlight_absorbed_by_an_opaque_piece_percent": 28, "daylight_through_a_10_nm_film_percent": 29, "width_of_hyperbolic_range_eV": 0.0, "absorption_of_a_small_sphere_in_water_um2_per_um3": {"400 to 700 nm": 22, "700 to 1350 nm": 3.2}, "mean_interband_ε2_from_800_to_2500_nm": 55}, "structure": {"cell": {"a": 7.329, "c": 4.107}, "sites": [["Sr", "1a", 0, 0, 0], ["Pd", "1c", "1/3", "2/3", 0], ["Pd", "3k", 0.7949, 0.2051, 0.5], ["Ga", "3j", 0.5352, 0.4648, 0], ["Ga", "3k", 0.2007, 0.7993, 0.5]], "relaxed_in": "r²SCAN", "starting_structure": "a calculated one from the Alexandria database"}, "ground_state": {"method": "r²SCAN", "program": "dft", "energy_above_hull_meV_per_atom": 49, "magnetic_order": "none"}, "notes_on_the_results": {"notes": ["The free electrons' plasma energy is 5.33 eV (4.2 across c and 7.0 along c). The plasmon is given for light polarised along c, where the crystal conducts best. That polarisation's ε₁ first rises through zero at 3.14 eV, but with an ε₂ of 6.5 that is too damped to count as a plasmon. The lowest zero that is sharp, or has little loss, is the plasmon at 13.14 eV.", "For light polarised along c, the ε₂ of the transitions between bands is already over 1 at 0.3 eV, the lowest energy that is looked at, so no onset is given. A clear window, in which it stays under 1 just above the plasmon, is looked for only where the plasmon lies under 5 eV.", "At 633 nm, depending on the polarisation, it reflects 71% across c and 77% along c, a contrast of 7 points by the unrounded values.", "The absorption of a small sphere of it in water has no strong, clear peak between 0.5 and 5 eV, but rises to 73 μm² per μm³ by 5 eV. The sphere's plasmon needs ε₁ near −3.5 and a small ε₂.", "From 3.15 eV to 3.39 eV, ε₁ is negative for one polarisation and positive for another. But to count as hyperbolic it has to be larger in size than ε₂ in both, and no such range is 0.05 eV wide. Within that stretch it comes nearest at 3.28 eV, where ε is −4.2 + 8.0i across c and 0.72 + 8.0i along c."]}, "run_times": {"this_property": ["r²SCAN single point with independent-particle optics (11 atoms, 396 k-points, 165 bands, k·p interpolation between the k-points): 2.2 min on 4 vCPUs (AMD EPYC)."]}}